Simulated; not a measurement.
{"formula": "Sc6MnSb2", "space_group": "P-62m", "property": "surface energy and work function", "of": {"face": "(1 0 -1 0)", "termination": "Sc, with Sb at 0.44 Å beneath it as cut"}, "method": {"name": "r²SCAN on a slab", "program": "dft", "known_error": "In our r²SCAN tests on four faces of Fe and Ni, work functions were 0.25 to 1.0 eV too low, and Fe's mean surface energy matched measurement; other magnets' are untested."}, "notes": ["The slab was started in the crystal's magnetic order, and no other was tried at the face.", "The surface stress is rough: in our test on one face of a metal, it went from 0.8 to 1.9 N/m with the mesh and the thickness.", "The moments are sizes, for each element's outermost atoms, however deep those lie. Each is within a sphere whose radius is about 0.4 of its atom's shortest bond, so a change in that bond at the face changes the value by that alone.", "The cut breaks 19.2 Sc–Sb (2.96 to 3.10 Å) and 12.8 Sc–Sc (3.44 Å) bonds per nm², for the two new faces together.", "The slab is bare and stoichiometric. A learned potential (PET-OMat) chose its cut and starting positions, from which r²SCAN relaxed it. A reconstruction may have been missed, and no other thickness was tried.", "The values leave out spin–orbit coupling.", "The remaining notes are on the crystal's structure and ground state.", "r²SCAN can give a metal moments that are too large, or that the real one lacks, and can choose the wrong order."], "structure": {"cell": {"a": 7.59, "c": 4.122}, "sites": [["Sc", "3f", 0.4004, 0, 0], ["Sc", "3g", 0.7629, 0, 0.5], ["Mn", "1a", 0, 0, 0], ["Sb", "2d", "1/3", "2/3", 0.5]], "relaxed_in": "r²SCAN", "starting_structure": "a calculated one, made by putting other elements into a structure from the Materials Project or the Crystallography Open Database and relaxing it with the learned potential PET-OMat", "slab": {"atoms": 18, "thickness_A": 13.1, "surface_cell": {"a": 4.12, "b": 7.59, "gamma": 90.0}}}, "values": {"surface_energy_J_per_m2": 1.08, "work_function_eV": 3.41, "tensile_surface_stress_averaged_over_directions_N_per_m": 0.3, "outer_atoms_move_out_from_slab_middle_A": {"Sc": -0.27}, "moment_within_spheres_of_topmost_atoms_μB": {"Sc": 0.18, "Mn": 3.33}, "their_moment_within_spheres_in_the_crystal_μB": {"Sc": 0.46, "Mn": 3.45}}, "ground_state": {"method": "r²SCAN", "program": "dft", "energy_above_hull_meV_per_atom": 0, "magnetic_order": "ferrimagnetic"}, "run_times": {"this_property": ["The learned potential PET-OMat, first guess at the structure, which DFT may not use (9 atoms): 9 s on 4 vCPUs (AMD EPYC).", "The learned potential PET-OMat, screening and relaxations of candidate slabs, 3 runs (at most 96 atoms): from 31 s (1 face) to 3.1 min (10 faces) on 16 vCPUs, summing to 4.7 min.", "r²SCAN relaxation in a fixed cell (18 atoms, 45 k-points, spin-polarised, cell with vacuum, 4 steps): 2.2 min on 4 vCPUs (AMD EPYC).", "r²SCAN relaxation in a fixed cell, 2 runs (27 atoms, spin-polarised, cell with vacuum, 5 steps): 51 s (25 k-points) and 3.5 min (27 k-points) on 16 vCPUs.", "r²SCAN single point, 3 runs (spin-polarised): from 5.4 min (18 atoms, 112 k-points, cell with vacuum) to 6.9 min (9 atoms, 1,260 k-points) on 4 vCPUs (Intel Xeon 6975P-C), summing to 18 min.", "r²SCAN single point, 3 runs (spin-polarised): from 28 s (9 atoms, 1,024 k-points) to 2.5 min (27 atoms, 70 k-points, cell with vacuum) on 16 vCPUs, summing to 4.5 min.", "Together these used 5.0 vCPU-hours.", "These runs were for 3 cuts of its faces together."]}}